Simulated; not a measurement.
{"title": "HCOOH breaking the last Si–O back bond of (*O)Si(OH)₃, on α-cristobalite SiO₂(101) with 4.9 single silanols per nm² (after 2 H₂O)", "sort": "cleavage of the last back bond", "process": "chemical etching, by neutral molecules or atoms in a vacuum, with no ions, light or solvent", "equation": "(*O)Si(OH)₃ + HCOOH(g) → *OH + Si(OCHO)(OH)₃(g)", "notation": "A star marks an atom that is bound to the rest of the solid, a dot a dangling bond, and (g) one molecule or atom in the gas.", "surface": "α-cristobalite SiO₂(101) with 4.9 single silanols per nm². The surface had already been through (*O)₃Si(OH) + H₂O(g) → (*O)₂Si(OH)₂ + *OH. Then came (*O)₂Si(OH)₂ + H₂O(g) → (*O)Si(OH)₃ + *OH. Each earlier step gave the lowest such product that a search found, whatever its barrier.", "molecules": ["HCOOH, formic acid"], "series": [{"series": "A molecule breaks one of a surface atom's bonds (the proton's relay: none; the surface: α-cristobalite SiO₂(101) with 4.9 single silanols per nm²; the site: 1; the bond: to *O (a back bond); the atom's end groups: (OH)₃; the atom's bonds to the solid: 1; the earlier steps: 2 × H₂O)", "what_changes": "the etchant", "here": "HCOOH"}, {"series": "A molecule breaks one of a surface atom's bonds (the etchant: HCOOH; the proton's relay: none; the atom's end groups: (OH)₃; the atom's bonds to the solid: 1; the earlier steps: 2 × H₂O; the kind of bond: one to the solid)", "what_changes": "the surface and its site", "here": "α-cristobalite SiO₂(101) with 4.9 single silanols per nm²; site 1; (*O)Si(OH)₃; bond to *O (a back bond)"}, {"series": "A molecule breaks one of a surface atom's bonds (the etchant: HCOOH; the proton's relay: none; the surface: α-cristobalite SiO₂(101) with 4.9 single silanols per nm²; the site: 1; the atom's end groups at first: (OH); the kind of bond: one to the solid; the earlier steps' gas: H₂O)", "what_changes": "the number of earlier steps on that atom", "here": "2, (*O)Si(OH)₃, bond to *O (a back bond)"}], "method": {"slab": "The slab was cut from the bulk crystal, with two sheets of tetrahedra. Its lowest layers are held at the bulk's places, and their cut bonds are capped with H. Its top was annealed with the learned potential PET-MAD-S 1.6, and r²SCAN+rVV10 then chose among several forms. For this record DFT relaxed all but the 40 held atoms of the slab's 118 (Si₃₂H₂₀O₆₆), in a periodic cell of 12.86 by 12.86 Å at 99° (1.63 nm²) that is 25 Å high. The cell's sides and the held atoms' places were set beforehand, with our DFT code, another plane-wave PAW code.", "dft": "Plane-wave PAW DFT in VASP 6.6.1, with a cutoff of 500 eV, the Γ point alone, Gaussian smearing of 0.01 eV and a dipole correction. Each gas is one molecule in a box, at the same cutoff. The PAW datasets are VASP's C_GW_new, H_GW, O_GW_new and Si, whose projectors are applied in real space on slabs. Structures were converged on r²SCAN+rVV10's own forces, to 0.03 eV/Å unless a doubt says otherwise, by our optimiser, in which a learned potential only chooses the next point. Each energy is then a single point from a fresh start, with its total moment held at a whole number. Where a closed shell on a slab had orbitals that polarise easily, or a narrow gap, a start with opposed moments was tried too, and a triplet if that won, if the gap was narrow or, in r²SCAN+rVV10, if one atom had filled and empty levels close together. A molecule with a small gap was tried at other total moments. Other methods began from r²SCAN+rVV10's moments, and on a slab kept an open shell's total. The lowest state is given, and that search can miss a lower one. The values in HSE06-D3(BJ), rev-vdW-DF2 and RPBE are such single points on r²SCAN+rVV10's structures, and not those methods' own minima or saddles. RPBE has no dispersion term, so can put a state that dispersion binds, as it does a large adsorbed molecule, far too high. The values on a finer k-mesh are single points on the same structures. Short launches in RPBE start each run, seed its spins, and print the charges of r²SCAN+rVV10's orbitals, which they then hold still. Their energies and forces, of which VASP can warn, aren't used. HSE06's exact exchange is on VASP's coarser grid (PRECFOCK = Fast), which by an estimate puts about 1% of such cases off by 0.02 to 0.05 eV, or over 10% of a small value.", "search": "Paths were searched with the potential PET-MAD (PET-MAD-S 1.6, learned from r²SCAN without spin), with D3(BJ) added. From 1 choice of reacting atoms it relaxed 230 poses with the bonds half made, tried to climb from 29 of them to saddles, and drove the bonds from 16 other starts, and found 34 paths, repeats included. 6 of the lowest paths were then tried in DFT. The record gives one that runs downhill from the gas if there is one, and otherwise the lowest, preferring those without side reactions. Each saddle has a negative curvature in DFT, and was followed down on both sides. A lower path, or another reaction altogether, may exist. Any barrier between the gas and the path's start wasn't searched for in DFT. Beside those counts, a second search from 40 new starts, with another learned potential, offered DFT one further path. The lowest product was also sought by a second search, from new starts.", "clusters": "A value “on a cluster” is the slab's in HSE06-D3(BJ), plus the named method's less HSE06-D3(BJ)'s on CH8O6Si2, which is cut from each structure around the reacting atoms, with H on its 3 cut bonds. A gas is its own cluster. Those runs are PySCF's, all-electron and scalar-relativistic (X2C), with density fitting and no counterpoise correction. The functionals are in x2c-TZVPPall with added diffuse functions, and the VV10 and rVV10 terms are evaluated on densities that were converged without them. CCSD(T) is on restricted Hartree–Fock orbitals in x2c-TZVPPall, with a frozen core, and without the empty natural orbitals that MP2 and HSE06 hardly fill. MP2 adds those orbitals and the step to x2c-QZVPPall with diffuse functions, without extrapolating. Whatever the cluster leaves out, such as most of a molecule's binding by dispersion, stays the hybrid's. As a test of the cut, the change from r²SCAN+rVV10 to HSE06-D3(BJ) in the barrier differs by 0.11 eV between cluster and slab, or 6% of that value. In six steps of deposition, ωB97M-V's values on a cluster lay a mean 0.07 eV (6%) from its values on the whole slab in our DFT code, mostly binding more, and 0.19 eV (25%) for one adsorption.", "zero_point_terms": "They are harmonic, from the vibrations of 14 atoms at and around the reacting bonds, with all the others held. DFT's are from central differences of 0.03 Å, which soften the turning of an X–H, so that a free H₂'s or HF's reads up to about 200i cm⁻¹. "}, "known_errors": ["Where 17 saddles from the same search were set against experiments, mostly for small molecules on silicon and metals, r²SCAN+rVV10's energy from the gas was off by 0.38 eV on average (70% of their mean size), and too low in 16. Against seven measured activation energies of eliminations from silanes, halodisilanes and germanes in the gas, r²SCAN+rVV10 with zero-point terms was off by 0.18 eV on average (8%), and missed our mark on the changes between like reactions (0.28 eV off, or about 100% of their mean size). On those molecules ωB97M-V (7%) and CCSD(T) (5%) met our marks. The highest step of one atom's removal didn't predict the measured activation energies of eight whole etches of Si and SiO₂, and missed our mark. Three of those, all by halogens or their atoms, had a stage for which no path to a stable product was found, and the other five were off by 0.8 eV on average (about 80%). These checks, and any counts of repeated searches, are from calculations in our DFT code, another code. The quickest 26 of 28 steps that were searched afresh in both codes had the same sort of outcome, though in one a search found only a part of the path. Their r²SCAN+rVV10 barriers and other energies differed by a mean 0.018 eV (under 2%), and by at most 0.05 eV but for two reaction energies (0.13 and 0.28 eV), whose searches probably found different products. The other 2 weren't compared.", "In a random 44 steps with a whole barrier, a harder search from another seed moved that by a mean 0.04 eV (3%), and lowered no highest saddle by over 0.05 eV, but in two it found only a barrier 0.3 or 0.5 eV (5 or 48%) higher. Of eight with a partial or stray path, it lowered one by 1.05 eV (75% of those barriers' mean). Of 11 with no barrier, it gave a saddle in one. ", "Energies are electronic ones, extrapolated to no smearing, with no zero-point, thermal or entropy terms and no spin–orbit coupling. They hold for this slab and coverage, and the slab's size wasn't varied for this case.", "A surface that earlier steps prepared may not be in its lowest form. "], "reacting_bonds": {"mechanism_searched": "The reacting Si atom gains OCHO, and the O atom from which it parts gains H.", "site_and_mechanism": "directly", "bonds_to_form": ["Si81–O121", "O78–H122"], "bonds_to_break": ["O119–H122", "Si81–O78"]}, "outcome": "One saddle was found on the path. The step's largest rise is from the path's start to the products apart.", "values": [{"quantity": "barrier", "definition": "The energy of the saddle less that of the path's start.", "eV": {"r²SCAN+rVV10": 1.73, "CCSD(T) on a cluster": 1.97, "HSE06-D3(BJ)": 1.96, "rev-vdW-DF2": 1.78, "RPBE": 2.38, "ωB97M-V on a cluster": 1.89, "r²SCAN+rVV10 on a finer k-mesh": 1.73}, "agreement": "The slab's 3 methods with dispersion span 0.23 eV, or 13% of r²SCAN+rVV10's value.", "zero_point_term_to_add_eV": {"r²SCAN+rVV10": 0.02}}, {"quantity": "saddle's energy from the gas", "definition": "The energy of the saddle less that of the reactants apart. It's negative where the saddle lies below the gas's level.", "eV": {"r²SCAN+rVV10": 0.85, "CCSD(T) on a cluster": 1.12, "HSE06-D3(BJ)": 1.09, "rev-vdW-DF2": 0.95, "RPBE": 2.03, "ωB97M-V on a cluster": 1.04, "r²SCAN+rVV10 on a finer k-mesh": 0.85}, "agreement": "The slab's 3 methods with dispersion agree on the sign, and span 0.24 eV, or 28% of r²SCAN+rVV10's value. RPBE, without dispersion, has the same sign as r²SCAN+rVV10.", "zero_point_term_to_add_eV": {"r²SCAN+rVV10": 0.08}}, {"quantity": "reverse barrier", "definition": "The energy of the saddle less that of the path's end.", "eV": {"r²SCAN+rVV10": 1.2, "CCSD(T) on a cluster": 1.42, "HSE06-D3(BJ)": 1.4, "rev-vdW-DF2": 1.26, "RPBE": 2.17, "ωB97M-V on a cluster": 1.37, "r²SCAN+rVV10 on a finer k-mesh": 1.2}, "agreement": "The slab's 3 methods with dispersion span 0.20 eV, or 17% of r²SCAN+rVV10's value.", "zero_point_term_to_add_eV": {"r²SCAN+rVV10": 0.09}}, {"quantity": "largest rise", "definition": "Each method's own largest rise from one state to a later one, between the reactants and the products, among the states that it calculated. In r²SCAN+rVV10 it's from the path's start to the products apart.", "eV": {"r²SCAN+rVV10": 1.77, "CCSD(T) on a cluster": 1.97, "HSE06-D3(BJ)": 1.96, "rev-vdW-DF2": 1.78, "RPBE": 2.38, "ωB97M-V on a cluster": 1.89, "r²SCAN+rVV10 on a finer k-mesh": 1.77}, "agreement": "The slab's 3 methods with dispersion span 0.19 eV, or 11% of r²SCAN+rVV10's value.", "zero_point_term_to_add_eV": {"r²SCAN+rVV10": -0.14}}, {"quantity": "adsorption energy", "definition": "The energy of the path's start less that of the reactants apart. It's negative where the gas binds, before it reacts. Only places near the reacting sites were searched.", "eV": {"r²SCAN+rVV10": -0.88, "CCSD(T) on a cluster": -0.85, "HSE06-D3(BJ)": -0.87, "rev-vdW-DF2": -0.84, "RPBE": -0.35, "ωB97M-V on a cluster": -0.85, "r²SCAN+rVV10 on a finer k-mesh": -0.88}, "agreement": "The slab's 3 methods with dispersion agree on the sign, and span 0.04 eV, or 5% of r²SCAN+rVV10's value. RPBE, without dispersion, has the same sign as r²SCAN+rVV10.", "zero_point_term_to_add_eV": {"r²SCAN+rVV10": 0.06}}, {"quantity": "reaction energy", "definition": "The energy of the products apart less that of the reactants apart. It's negative where the step releases energy. The surface after was relaxed from this path's end, and may not be in its lowest form.", "eV": {"r²SCAN+rVV10": 0.89, "CCSD(T) on a cluster": 0.91, "HSE06-D3(BJ)": 0.9, "rev-vdW-DF2": 0.81, "RPBE": 0.07, "ωB97M-V on a cluster": 0.89, "r²SCAN+rVV10 on a finer k-mesh": 0.89}, "agreement": "The slab's 3 methods with dispersion agree on the sign, and span 0.09 eV, or 10% of r²SCAN+rVV10's value. RPBE, without dispersion, has the same sign as r²SCAN+rVV10.", "zero_point_term_to_add_eV": {"r²SCAN+rVV10": -0.08}}, {"quantity": "reaction energy to the lowest product found", "definition": "The same equation's energy, to the lowest product of a separate search over sites and conformers, which a learned potential proposed and DFT relaxed. No path to that product was calculated. This case's series take this value. Its route or site: directly. In it O78 is bonded to H122 and Si54; H122 is bonded to O78.", "eV": {"r²SCAN+rVV10": 0.77, "HSE06-D3(BJ)": 0.8, "rev-vdW-DF2": 0.7, "RPBE": 0.03, "r²SCAN+rVV10 on a finer k-mesh": 0.77}, "agreement": "The slab's 3 methods with dispersion agree on the sign, and span 0.10 eV, or 13% of r²SCAN+rVV10's value."}, {"quantity": "reaction energy before anything leaves", "definition": "The energy of the path's end less that of the reactants apart.", "eV": {"r²SCAN+rVV10": -0.35, "CCSD(T) on a cluster": -0.3, "HSE06-D3(BJ)": -0.31, "rev-vdW-DF2": -0.31, "RPBE": -0.13, "ωB97M-V on a cluster": -0.33, "r²SCAN+rVV10 on a finer k-mesh": -0.35}, "agreement": "The slab's 3 methods with dispersion agree on the sign, and span 0.04 eV, or 11% of r²SCAN+rVV10's value. RPBE, without dispersion, has the same sign as r²SCAN+rVV10.", "zero_point_term_to_add_eV": {"r²SCAN+rVV10": -0.01}}, {"quantity": "desorption energy of what leaves", "definition": "The energy of the products apart less that of the path's end. It includes the surface's relaxation afterwards, and no barrier to it was searched for.", "eV": {"r²SCAN+rVV10": 1.24, "CCSD(T) on a cluster": 1.22, "HSE06-D3(BJ)": 1.22, "rev-vdW-DF2": 1.13, "RPBE": 0.2, "ωB97M-V on a cluster": 1.22, "r²SCAN+rVV10 on a finer k-mesh": 1.24}, "agreement": "The slab's 3 methods with dispersion agree on the sign, and span 0.11 eV, or 9% of r²SCAN+rVV10's value. RPBE, without dispersion, has the same sign as r²SCAN+rVV10.", "zero_point_term_to_add_eV": {"r²SCAN+rVV10": -0.07}}], "notes": ["No rate is given, since the barrier or the vibrations that were calculated don't support one."], "states": {"about": "All of these are r²SCAN+rVV10's, unless a key names another method. An atom's number is its place in the cell, and a bonded neighbour is any atom within about 1.3 times the sum of the covalent radii, which at a saddle can be a mere contact. Energies count from the surface before the step, with any arriving gas far away. An imaginary wavenumber is from DFT's curvature along a direction that the optimiser's model gave, so its size is roughly a lower limit. Stiff vibrations are the harmonic ones above 1300 cm⁻¹, of the atoms around the reacting bonds alone. A slab's gap and edges are those of the whole thin slab at its k-points, surface states and underside included, so they aren't the material's own. Where a molecule has no bound empty level, its LUMO is a state of its box. The dipole is the whole cell's, and is positive where its positive end is on top. Bader's charges are from VASP's smooth valence density, in basins that critic2 found, and in tests lay up to 0.23 e from those of our DFT code (about 6% of Si's, and 10% of H's). ", "in_order": [{"state": "the surface before the step", "is": "a minimum", "lengths_Å": {"Si81–O78": 1.63}, "stiff_vibrations_per_cm": [3413, 3591, 3800], "bonded_neighbours_Å": {"O78": "Si54 1.62, Si81 1.63", "Si81": "O113 1.61, O78 1.63, O105 1.64, O116 1.64"}, "bader_charges_e": {"O78": -1.64, "Si81": 3.22}, "gap_eV": {"r²SCAN+rVV10": 6.64, "HSE06-D3(BJ)": 7.71}, "band_edges_from_the_vacuum_eV": {"r²SCAN+rVV10": {"highest_filled": -8.26, "lowest_empty": -1.62}, "HSE06-D3(BJ)": {"highest_filled": -9.18, "lowest_empty": -1.47}}, "dipole_e_Å": -0.12, "angles_deg": {"Si81–O78–Si54": 142}}, {"state": "the arriving gas", "is": "a molecule of CH₂O₂", "lengths_Å": {"O119–H122": 0.97}, "stiff_vibrations_per_cm": [1392, 1813, 3029, 3675], "bonded_neighbours_Å": {"O119": "H122 0.97, C120 1.34", "O121": "C120 1.20", "H122": "O119 0.97"}, "bader_charges_e": {"O119": -1.19, "O121": -1.2, "H122": 0.64}, "homo_lumo_gap_eV": {"r²SCAN+rVV10": 6.05, "HSE06-D3(BJ)": 7.46}}, {"state": "the path's start", "is": "a minimum", "energy_eV": -0.88, "lengths_Å": {"Si81–O121": 3.73, "O78–H122": 5.6, "O119–H122": 1.0, "Si81–O78": 1.64}, "stiff_vibrations_per_cm": [1371, 1416, 1755, 3039, 3174, 3325, 3405, 3473], "bonded_neighbours_Å": {"O78": "Si54 1.62, Si81 1.64", "Si81": "O113 1.62, O116 1.62, O105 1.63, O78 1.64", "O119": "H122 1.00, C120 1.32", "O121": "C120 1.21", "H122": "O119 1.00"}, "bader_charges_e": {"O78": -1.64, "Si81": 3.22, "O119": -1.24, "O121": -1.24, "H122": 0.69, "sum over the atoms from the gas": -0.01}, "gap_eV": {"r²SCAN+rVV10": 6.04, "HSE06-D3(BJ)": 7.14}, "dipole_e_Å": -0.04}, {"state": "the saddle", "is": "a saddle", "energy_eV": 0.85, "lengths_Å": {"Si81–O121": 1.82, "O78–H122": 1.0, "O119–H122": 1.81, "Si81–O78": 1.94}, "angles_deg": {"O78–Si81–O121": 87, "O119–H122–O78": 144, "Si81–O78–H122": 105}, "stiff_vibrations_per_cm": [1360, 1394, 1668, 3047, 3173, 3412, 3424, 3807], "bonded_neighbours_Å": {"O78": "H122 1.00, Si54 1.72, Si81 1.94", "Si81": "O105 1.64, O116 1.65, O113 1.69, O121 1.82, O78 1.94", "O119": "C120 1.23", "O121": "C120 1.28, Si81 1.82", "H122": "O78 1.00"}, "bader_charges_e": {"O78": -1.56, "Si81": 3.21, "O119": -1.25, "O121": -1.34, "H122": 0.71}, "gap_eV": {"r²SCAN+rVV10": 6.01, "HSE06-D3(BJ)": 7.24}, "dipole_e_Å": -0.19}, {"state": "the path's end", "is": "a minimum", "energy_eV": -0.35, "lengths_Å": {"Si81–O121": 1.68, "O78–H122": 0.97, "O119–H122": 3.52, "Si81–O78": 3.19}, "stiff_vibrations_per_cm": [1400, 1716, 3065, 3345, 3594, 3667, 3859], "bonded_neighbours_Å": {"O78": "H122 0.97, Si54 1.62", "Si81": "O116 1.62, O105 1.62, O113 1.62, O121 1.68", "O119": "C120 1.21", "O121": "C120 1.32, Si81 1.68", "H122": "O78 0.97"}, "bader_charges_e": {"O78": -1.52, "Si81": 3.21, "O119": -1.22, "O121": -1.38, "H122": 0.71}, "gap_eV": {"r²SCAN+rVV10": 5.83, "HSE06-D3(BJ)": 7.27}, "dipole_e_Å": -0.01}, {"state": "the surface after the step", "is": "a minimum", "lengths_Å": {"O78–H122": 0.97}, "stiff_vibrations_per_cm": [3661], "bonded_neighbours_Å": {"O78": "H122 0.97, Si54 1.62", "H122": "O78 0.97"}, "bader_charges_e": {"O78": -1.52, "H122": 0.71}, "gap_eV": {"r²SCAN+rVV10": 6.47, "HSE06-D3(BJ)": 7.45}, "band_edges_from_the_vacuum_eV": {"r²SCAN+rVV10": {"highest_filled": -7.86, "lowest_empty": -1.39}, "HSE06-D3(BJ)": {"highest_filled": -8.79, "lowest_empty": -1.34}}, "dipole_e_Å": 0.15}, {"state": "the leaving gas", "is": "a molecule of SiCH₄O₅", "lengths_Å": {"Si81–O121": 1.69}, "stiff_vibrations_per_cm": [1398, 1742, 3035, 3616, 3862, 3869], "bonded_neighbours_Å": {"Si81": "O116 1.61, O113 1.62, O105 1.62, O121 1.69", "O119": "C120 1.21", "O121": "C120 1.33, Si81 1.69"}, "bader_charges_e": {"Si81": 3.23, "O119": -1.2, "O121": -1.39}, "homo_lumo_gap_eV": {"r²SCAN+rVV10": 5.95, "HSE06-D3(BJ)": 7.36}}]}, "structures": {"about": "Positions in Å of the reacting groups and the atoms that hold them, with the vacuum along +z. The minima and saddles are r²SCAN+rVV10's. The slab is periodic in its plane, so two bonded atoms may be printed a cell apart.", "the path's start": "Si54 4.56 0.45 11.37; O78 5.66 0.60 12.56; Si81 5.87 0.08 14.10; O105 4.50 0.26 14.98; H109 3.87 -0.47 14.78; O113 6.27 -1.49 14.05; H115 6.62 -1.71 13.16; O116 7.04 0.98 14.78; H118 6.83 1.88 15.09; O119 6.95 5.62 15.38; C120 6.16 4.64 15.78; O121 6.35 3.46 15.60; H122 7.73 5.26 14.88; H123 5.27 5.03 16.30", "the saddle": "Si54 4.62 0.39 11.41; O78 5.78 0.55 12.67; Si81 5.68 -0.17 14.47; O105 4.16 -0.14 15.09; H109 3.64 -0.94 14.86; O113 5.57 -1.71 13.79; H115 6.20 -1.84 13.05; O116 7.17 -0.33 15.15; H118 7.52 -1.22 15.07; O119 7.44 2.27 13.87; C120 6.63 2.40 14.79; O121 5.71 1.55 15.05; H122 6.39 1.33 12.73; H123 6.65 3.29 15.44", "the path's end": "Si54 4.60 0.48 11.35; O78 5.72 0.68 12.51; Si81 5.87 0.04 15.63; O105 4.27 0.19 15.44; H109 3.84 -0.54 14.95; O113 6.56 -1.01 14.61; H115 6.37 -0.87 13.67; O116 6.26 -0.41 17.13; H118 7.06 -0.92 17.25; O119 8.54 1.51 15.26; C120 7.53 2.16 15.45; O121 6.31 1.66 15.47; H122 6.63 0.96 12.35; H123 7.54 3.24 15.62"}, "run_times": ["search for the lowest product with the learned potential PET-MAD and D3(BJ), 3 runs (115 to 123 atoms): 572 to 1,193 s each on 16 vCPUs (AMD EPYC).", "relaxations with the learned potential PET-MAD and D3(BJ) (118 atoms): 1,099 s on 8 vCPUs (AMD EPYC).", "search for the step's paths with the learned potential PET-MAD and D3(BJ) (123 atoms): 5,946 s on 16 vCPUs (AMD EPYC).", "starts for a second search with the learned potential PET-MAD and D3(BJ) (123 atoms): 857 s on 8 vCPUs (AMD EPYC).", "searches for saddles and their ends with a learned potential, and not DFT (123 atoms): 143 s on one shared H100.", "single points on a second search's paths with the learned potential PET-MAD and D3(BJ) (123 atoms): 282 s on 4 vCPUs (AMD EPYC).", "first guesses at the step's saddles with the learned potential PET-MAD and D3(BJ) (123 atoms): 579 s on 16 vCPUs (AMD EPYC).", "relaxations with a learned potential, and not DFT (112 atoms): 40 s on one shared H100.", "checks of the proposed structures with the learned potential PET-MAD and D3(BJ) (123 atoms): 157 s on 8 vCPUs (AMD EPYC).", "single points of a molecule or a capped cluster in HSE06-D3(BJ), ωB97M-V, r²SCAN+rVV10, in a triple-zeta basis, in PySCF, 7 runs (5 to 17 atoms): 19 to 135 s each on 8 vCPUs (AMD EPYC).", "CCSD(T) of a molecule or a capped cluster in a triple-zeta basis, with MP2 in a quadruple-zeta one, in PySCF, 3 runs (5 to 12 atoms): 14 to 102 s each on 8 vCPUs (AMD EPYC, Intel Xeon).", "CCSD(T) of a molecule or a capped cluster in a triple-zeta basis, with MP2 in a quadruple-zeta one, in PySCF, 4 runs (11 to 17 atoms): 121 to 774 s each on 16 vCPUs (AMD EPYC, Intel Xeon)."]}